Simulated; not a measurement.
{"material": "amorphous SiO₂/largely crystalline HfO₂ with an oxide layer of 75% Sm and 25% Rb", "family": "dipole layers between amorphous silica and largely crystalline hafnia", "design": {"dopant": "Rb", "codopant": "Sm", "share": 75}, "added_cations_1e14_per_cm2": {"Rb": 1.81, "Sm": 5.44}, "method": "Learned potentials made this structure. NEP89 quenched the two films, and PET-MAD relaxed them, and then, with every mass set to 25 u, melted the middle of the stack at 5000 K, held it at 3200 K for 4.5 ps, cooled it to 1400 K in 9 ps and then to 100 K, and relaxed it. r²SCAN in our DFT code at 500 eV (PAW, Γ point, dipole correction) then relaxed it for up to 12 steps, towards 0.12 eV/Å. Atoms tagged 0 stayed where the potentials put them, and those tagged 2 moved as one body. The undoped stacks' and crystalline oxides' values were calculated beforehand in our DFT code, with the same PAW files. A threshold shift is the vacuum step of a blank, which is the same stack with a layer of HfO₂, less this stack's. The learned potential is poor for open 4f shells, so it melted Y in place of Sm, and only the DFT relaxation tells the two apart. There Sm is trivalent, with its 4f electrons held in the core, so their levels are left out of the gap.", "check_against_measurements": "This method missed its check: for six elements, differences between mean shifts were 0.32 V off, where 0.25 was allowed and predicting no change gives 0.44. That supports a large change's direction, and not its size. The other quantities are unchecked. No measured shift was compared for Rb. No measured shift was compared for Sm.", "limits": "There is no silicon channel, gate metal or fixed charge, and the layer was put at the interface by hand. The potentials have no explicit long-range electrostatics. PET-MAD's energies favour large dipoles more than r²SCAN's do, so it probably exaggerates differences between layers. The slab's free faces can set its gap. The melt's height is fixed by an assumed volume for each oxide, which the added thickness mostly repeats.", "note": "This is one small glass. Its step scatters from glass to glass by 0.6 to 1.2 V, depending on the layer, so only the mean of many is a prediction. A state's shares are as our DFT code divides it among the atoms, and another division would give other shares.", "caution": "Some of these results are doubtful; see the notes after them.", "zero_of_the_shifts": "The blank only adds HfO₂ to HfO₂, which should shift nothing, yet its vacuum step lies 0.26 ± 0.05 V from that of the stack with no layer, for an unknown cause. So the zero of these shifts is unsure by about that much, and those from the blank were mostly more negative than the measured ones.", "threshold_shift_of_all_cells_V": {"mean": -0.799, "standard_error": 0.088, "cells": 126, "mean_from_the_stack_with_no_layer": -0.53}, "r2SCAN": {"vacuum_step_hafnia_less_silica_eV": -1.808, "slab_gap_eV": 3.634, "highest_filled_state_shares": {"Si": 0.0, "O": 0.95, "Hf": 0.02, "Sm": 0.03, "Rb": 0.0}, "lowest_empty_state_shares": {"Si": 0.0, "O": 0.39, "Hf": 0.6, "Sm": 0.01, "Rb": 0.0}, "threshold_shift_V": 0.114, "largest_force_left_eV_per_angstrom": 0.384, "dopants": {"Rb": {"effective_coordination_number": 6.5, "oxygen_bond_angstrom": 2.898, "share_of_its_oxygens_on_Si": 0.86, "share_of_its_oxygens_on_Hf": 0.36}, "Sm": {"effective_coordination_number": 5.51, "oxygen_bond_angstrom": 2.341, "share_of_its_oxygens_on_Si": 0.39, "share_of_its_oxygens_on_Hf": 0.71}}, "Si_O_Si_bridges": 40, "oxygens_on_one_Si": 15, "O_O_bonds": 0}, "structure_from_the_learned_potentials": {"cell_angstrom": [10.5, 10.5, 29.0], "elements": "Si O O O O O Si O O O O O Si Si O Si O O O Si O O O Si O Si Si Si O O Si Si O Si Si Si O O O Si Si O Si O O Si O O O O O Si O Si O O O O Si O Si O Si O O O O O O O O O O O O O O O Hf Hf O O O O O Hf Hf Hf Hf O O O O O O O Hf O Hf Hf O Hf O Hf Hf O O O O O Hf O O O O O O Hf O O O Hf O O Hf Hf O Hf O O Hf O Hf Hf O Hf O O O O O O Hf Hf O O Sm Sm Rb Sm O O Sm O O Sm Sm O O Rb O O", "tags": "110111110011111110000100100001110110001000001000001010101010001011100111111222121221212111212211212222212221112112122112121111122212212211122211111111111111111111", "positions_angstrom": [[9.212, 2.909, 11.195], [2.167, 0.943, 17.262], [5.498, 1.942, 7.605], [5.142, 8.171, 11.798], [7.6, 2.925, 11.108], [3.557, 7.873, 9.713], [2.554, 6.657, 9.294], [3.877, 7.443, 17.757], [8.62, 5.064, 6.506], [3.021, 6.167, 7.812], [3.31, 0.156, 11.978], [9.628, 4.456, 10.846], [4.932, 8.522, 10.249], [6.13, 3.028, 11.918], [2.596, 3.224, 12.011], [3.654, 5.448, 14.617], [5.062, 4.136, 11.3], [2.45, 4.68, 5.603], [6.457, 4.384, 7.835], [3.416, 8.642, 6.067], [3.221, 0.674, 7.245], [8.45, 5.763, 8.98], [1.993, 8.897, 6.863], [6.089, 3.212, 6.783], [1.74, 7.844, 12.621], [8.752, 9.887, 7.128], [2.376, 6.126, 6.297], [6.188, 8.374, 7.618], [5.011, 3.895, 5.78], [3.696, 1.743, 9.728], [9.64, 5.881, 14.777], [4.337, 0.796, 10.902], [9.232, 0.253, 5.828], [9.829, 4.979, 9.33], [3.214, 8.015, 16.408], [0.744, 7.982, 7.389], [3.233, 3.182, 7.598], [9.786, 8.64, 7.3], [1.119, 7.484, 8.946], [7.53, 5.58, 7.622], [8.826, 3.444, 6.407], [0.48, 1.343, 7.446], [0.002, 1.269, 5.886], [3.533, 9.895, 5.036], [0.633, 4.827, 8.576], [3.462, 3.5, 5.999], [7.404, 2.807, 5.936], [4.726, 8.61, 7.0], [8.807, 0.345, 8.447], [3.287, 2.171, 5.092], [3.637, 5.543, 12.987], [3.953, 1.818, 8.147], [9.892, 2.441, 12.616], [2.821, 0.724, 5.639], [8.187, 5.373, 15.43], [9.991, 2.781, 5.479], [5.483, 1.563, 11.722], [9.069, 2.975, 7.949], [3.446, 4.543, 11.654], [6.768, 6.92, 7.2], [9.789, 1.638, 8.506], [0.836, 6.633, 6.459], [10.053, 2.895, 14.222], [7.237, 9.408, 6.954], [4.938, 10.121, 9.995], [10.001, 1.978, 10.086], [3.253, 7.018, 15.094], [3.229, 7.18, 5.386], [1.272, 0.677, 5.125], [2.81, 5.505, 10.449], [6.52, 3.366, 13.414], [6.172, 8.161, 9.234], [8.661, 5.6, 20.389], [6.8, 9.958, 15.586], [9.765, 0.314, 17.456], [10.047, 5.475, 23.914], [1.99, 5.481, 23.954], [7.558, 3.733, 22.146], [2.765, 2.781, 16.271], [0.842, 0.225, 23.534], [9.774, 9.841, 15.014], [10.084, 3.724, 21.957], [1.991, 8.974, 23.954], [5.934, 6.095, 19.359], [4.791, 5.487, 23.895], [9.688, 0.145, 19.624], [3.422, 8.979, 22.419], [7.678, 2.44, 18.6], [4.379, 7.352, 19.708], [3.434, 9.148, 20.262], [4.793, 1.986, 23.897], [3.492, 3.497, 17.858], [10.084, 7.227, 21.958], [4.833, 7.231, 21.937], [8.95, 2.058, 20.335], [3.476, 5.65, 20.311], [8.675, 5.482, 22.442], [4.118, 9.246, 15.773], [8.674, 1.982, 22.441], [0.842, 7.227, 23.536], [7.56, 7.234, 22.146], [6.083, 0.235, 23.529], [4.792, 8.984, 23.893], [0.225, 8.788, 13.321], [0.843, 3.726, 23.536], [2.304, 0.227, 22.136], [4.832, 3.73, 21.941], [0.018, 6.135, 16.091], [6.065, 8.682, 19.905], [0.545, 5.245, 19.221], [6.084, 3.734, 23.529], [1.783, 9.992, 14.282], [7.087, 4.154, 17.789], [7.232, 5.484, 23.958], [0.083, 10.235, 12.113], [2.306, 3.73, 22.139], [10.047, 8.983, 23.913], [5.209, 0.358, 16.405], [5.101, 5.196, 15.249], [1.993, 1.976, 23.953], [7.598, 0.306, 19.051], [6.084, 7.234, 23.526], [2.584, 4.386, 15.159], [3.584, 1.731, 20.3], [7.529, 7.191, 19.858], [0.979, 10.257, 16.114], [9.505, 7.103, 13.721], [3.423, 1.979, 22.422], [7.234, 1.986, 23.964], [7.556, 0.236, 22.147], [0.094, 3.427, 19.91], [7.231, 8.986, 23.959], [3.422, 5.482, 22.421], [2.515, 0.364, 19.303], [2.303, 7.23, 22.134], [8.674, 8.985, 22.44], [6.151, 2.281, 19.86], [0.92, 1.597, 19.715], [9.581, 3.201, 18.213], [4.831, 0.232, 21.94], [10.051, 1.976, 23.91], [10.082, 0.223, 21.955], [5.746, 0.242, 19.969], [8.428, 0.497, 15.939], [0.883, 2.095, 14.799], [10.167, 4.478, 14.074], [6.642, 3.737, 15.504], [1.541, 1.291, 12.599], [7.236, 6.248, 11.933], [9.209, 5.272, 17.556], [4.609, 0.171, 18.316], [8.776, 2.314, 15.055], [4.736, 3.958, 19.534], [8.787, 7.264, 18.343], [1.723, 8.558, 16.739], [3.502, 8.649, 13.205], [0.172, 7.344, 19.771], [8.908, 8.854, 20.376], [4.367, 1.9, 15.521], [6.504, 7.346, 16.301], [6.878, 1.691, 16.828], [0.869, 9.492, 19.405]]}, "structure_after_r2SCAN": {"cell_angstrom": [10.5, 10.5, 29.0], "elements": "Si O O O O O Si O O O O O Si Si O Si O O O Si O O O Si O Si Si Si O O Si Si O Si Si Si O O O Si Si O Si O O Si O O O O O Si O Si O O O O Si O Si O Si O O O O O O O O O O O O O O O Hf Hf O O O O O Hf Hf Hf Hf O O O O O O O Hf O Hf Hf O Hf O Hf Hf O O O O O Hf O O O O O O Hf O O O Hf O O Hf Hf O Hf O O Hf O Hf Hf O Hf O O O O O O Hf Hf O O Sm Sm Rb Sm O O Sm O O Sm Sm O O Rb O O", "tags": "110111110011111110000100100001110110001000001000001010101010001011100111111222121221212111212211212222212221112112122112121111122212212211122211111111111111111111", "positions_angstrom": [[8.967, 2.887, 11.099], [2.239, 1.351, 16.824], [5.498, 1.942, 7.605], [5.065, 8.229, 11.762], [7.38, 2.839, 10.781], [3.515, 8.008, 9.673], [2.54, 6.756, 9.254], [3.771, 8.019, 17.519], [8.62, 5.064, 6.506], [3.021, 6.167, 7.812], [3.141, 0.207, 11.808], [9.432, 4.431, 10.834], [4.913, 8.62, 10.228], [6.015, 3.148, 11.73], [2.404, 3.364, 11.932], [3.235, 5.7, 14.511], [4.871, 4.211, 11.186], [2.45, 4.68, 5.603], [6.457, 4.384, 7.835], [3.416, 8.642, 6.067], [3.221, 0.674, 7.245], [8.451, 5.824, 8.959], [1.993, 8.897, 6.863], [6.089, 3.212, 6.783], [1.271, 7.858, 12.473], [8.752, 9.887, 7.128], [2.376, 6.126, 6.297], [6.188, 8.374, 7.618], [5.011, 3.895, 5.78], [3.687, 1.802, 9.718], [9.317, 6.078, 14.281], [4.289, 0.867, 10.908], [9.232, 0.253, 5.828], [9.789, 5.003, 9.374], [2.993, 8.457, 16.183], [0.744, 7.982, 7.389], [3.233, 3.182, 7.598], [9.786, 8.64, 7.3], [1.102, 7.529, 8.936], [7.53, 5.58, 7.622], [8.826, 3.444, 6.407], [0.48, 1.343, 7.446], [0.002, 1.269, 5.886], [3.533, 9.895, 5.036], [0.613, 4.816, 8.669], [3.462, 3.5, 5.999], [7.404, 2.807, 5.936], [4.726, 8.61, 7.0], [8.807, 0.345, 8.447], [3.287, 2.171, 5.092], [3.414, 5.735, 12.887], [3.953, 1.818, 8.147], [9.506, 2.427, 12.562], [2.821, 0.724, 5.639], [7.939, 5.678, 15.113], [9.991, 2.781, 5.479], [5.315, 1.688, 11.838], [9.069, 2.975, 7.949], [3.284, 4.651, 11.589], [6.768, 6.92, 7.2], [9.789, 1.638, 8.506], [0.836, 6.633, 6.459], [9.802, 2.988, 14.111], [7.237, 9.408, 6.954], [5.006, 10.227, 10.037], [9.964, 1.998, 10.096], [3.015, 7.295, 14.993], [3.229, 7.18, 5.386], [1.272, 0.677, 5.125], [2.729, 5.64, 10.406], [6.655, 3.741, 13.047], [6.136, 8.197, 9.23], [8.791, 6.318, 19.988], [6.638, 10.158, 15.654], [10.009, 0.802, 17.262], [10.183, 6.176, 23.548], [2.126, 6.181, 23.588], [7.694, 4.433, 21.78], [2.778, 3.16, 15.928], [0.978, 0.926, 23.168], [9.506, 10.129, 14.969], [10.22, 4.425, 21.591], [2.127, 9.675, 23.588], [6.103, 6.905, 18.828], [4.927, 6.187, 23.529], [9.849, 0.831, 19.313], [3.558, 9.68, 22.053], [7.68, 2.991, 18.252], [4.542, 8.04, 19.373], [3.647, 9.875, 19.927], [4.929, 2.687, 23.531], [3.477, 3.803, 17.554], [10.22, 7.927, 21.592], [4.968, 7.932, 21.571], [9.018, 2.692, 19.973], [3.638, 6.343, 19.955], [8.811, 6.183, 22.076], [3.857, 9.618, 15.394], [8.81, 2.683, 22.075], [0.978, 7.928, 23.17], [7.696, 7.935, 21.78], [6.218, 0.935, 23.163], [4.927, 9.685, 23.527], [-0.192, 8.888, 13.178], [0.979, 4.427, 23.17], [2.44, 0.927, 21.77], [4.967, 4.43, 21.575], [-0.228, 6.706, 15.414], [6.228, 9.395, 19.645], [0.64, 5.853, 18.716], [6.22, 4.434, 23.163], [1.472, 10.119, 13.922], [6.822, 4.622, 17.546], [7.367, 6.185, 23.592], [-0.316, 10.225, 11.871], [2.442, 4.43, 21.773], [10.183, 9.684, 23.547], [5.025, 0.697, 16.044], [4.596, 5.224, 15.209], [2.129, 2.677, 23.587], [7.757, 0.876, 18.431], [6.22, 7.935, 23.16], [2.045, 4.753, 14.997], [3.756, 2.345, 19.945], [7.697, 7.945, 19.463], [0.833, 10.712, 15.741], [9.044, 7.186, 13.137], [3.559, 2.68, 22.056], [7.37, 2.686, 23.598], [7.692, 0.937, 21.781], [0.118, 4.118, 19.488], [7.367, 9.686, 23.593], [3.558, 6.182, 22.055], [2.605, 1.055, 18.912], [2.439, 7.93, 21.768], [8.81, 9.686, 22.074], [6.297, 2.804, 19.631], [1.035, 2.353, 19.283], [9.517, 3.849, 17.844], [4.966, 0.933, 21.574], [10.187, 2.677, 23.544], [10.218, 0.924, 21.588], [5.717, 0.858, 19.622], [8.246, 0.7, 16.173], [0.706, 2.218, 14.562], [9.871, 4.571, 13.865], [6.393, 3.938, 15.211], [1.229, 1.338, 12.242], [7.049, 6.328, 11.508], [9.135, 5.956, 17.133], [4.589, 0.715, 17.969], [8.629, 2.454, 15.097], [4.882, 4.568, 19.077], [8.921, 8.037, 17.93], [1.524, 8.997, 16.567], [3.147, 8.648, 12.951], [0.389, 8.014, 19.34], [9.044, 9.56, 20.014], [4.365, 2.308, 15.076], [6.127, 7.56, 15.763], [6.638, 2.091, 16.587], [1.068, 10.22, 19.233]]}, "notes_on_the_results": {"known_limit": "Where our DFT code holds a lanthanide's 4f shell in the core, it uses pslibrary's PAW files with an added f projector. That projector was set by agreement with VASP, so a repeat in VASP isn't wholly independent. "}, "run_times": ["melt and quench of 2 cells with the learned potential PET-MAD, 64 runs (162 atoms): 2,104 to 6,999 s each on 4 vCPUs (AMD EPYC, Intel Xeon).", "r²SCAN relaxation in our DFT code, 127 runs (162 atoms): 196 to 1,359 s each on 16 vCPUs (AMD EPYC, Intel Xeon).", "HSE06 single point in our DFT code, 4 runs (162 atoms): 490 to 1,117 s each on 16 vCPUs (AMD EPYC, Intel Xeon)."]}